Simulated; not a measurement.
{"formula": "HfZrO", "space_group": "P2_1/c", "property": "Bader charges", "method": {"name": "r²SCAN, with Bader's analysis of the density", "program": "our DFT code", "known_error": "In our tests on over 100 crystals, our DFT code's and VASP's mean charges of an element differed by 0.01 e in the median, and by about 0.3 e at most, in perchlorates, where our DFT code's match a calculation with all the electrons."}, "notes": ["A Bader charge is not an oxidation state: in a salt it's usually smaller, and in an alloy it also counts how the atoms share the space.", "Our own script averages the atoms' charges, and gives any maximum of the density on a bond between two like atoms of a non-metal or metalloid to those atoms.", "Electrons between the atoms, as in an electride, count as an atom's unless the density has a maximum there.", "The values leave out spin–orbit coupling."], "structure": {"cell": {"a": 6.029, "b": 5.729, "c": 6.027, "beta": 116.17}, "sites": [["Hf", "4e", 0.1298, 0.1611, 0.3695], ["Zr", "4e", 0.3687, 0.6588, 0.631], ["O", "4e", 0.244, 0.0021, 0.7456]], "relaxed_in": "r²SCAN", "starting_structure": "a calculated one from the Alexandria database"}, "values": {"mean_charges_e": {"Hf": 0.62, "Zr": 0.87, "O": -1.49}, "mean_basin_volumes_Å3": {"Hf": 19.0, "Zr": 17.4, "O": 10.3}}, "ground_state": {"method": "r²SCAN", "program": "our DFT code", "energy_above_hull_meV_per_atom": 37, "magnetic_order": "none"}, "notes_on_the_results": {"notes": ["The remaining notes are on the crystal's structure and ground state.", "Another structure of this formula, one from Alexandria in space group P2_1/c too but with its atoms arranged differently, lies 14 meV per atom below the crystal."]}, "run_times": {"this_property": ["Our DFT code, r²SCAN single point with Bader charges (12 atoms, 490 k-points): 25 s on 16 vCPUs (AMD EPYC)."]}}